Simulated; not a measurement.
{"formula": "Rb3PrTm2Te6", "space_group": "C2/m", "property": "effective masses", "method": {"name": "r²SCAN+rVV10 without spin–orbit coupling or phonons, as the bare bands' conductivity masses, averaged over each edge's carriers at 300 K", "program": "Our DFT code and BoltzTraP2 26.3.1", "known_error": "We have no test with 4f electrons in the core, and in our tests against HSE06 with spin–orbit coupling, r²SCAN's mean masses were 8% off for the electrons of 12 semiconductors and 13% off for the holes of nine, which were mostly too light."}, "notes": ["A carrier's mass is the harmonic mean over directions.", "The distance to the next band is the least at one k-point, among the states within 0.1 eV of the edge.", "Spin–orbit coupling on its heavy atoms can change the masses markedly.", "Real 4f levels, which are left out, can lie within the gap, and then take the place of a band edge.", "Coordinates of k are in the reciprocal axes of the conventional cell.", "The remaining notes are on the crystal's structure and ground state.", "Pr and Tm are calculated as trivalent, with their 4f electrons held in the core, so those moments and levels are left out. Their PAW files are pslibrary's, regenerated with an added f projector that was set by agreement with VASP.", "Tm's empty 4f level may really lie below the conduction band, and narrow the gap.", "The ground state leaves out spin–orbit coupling, which may narrow its gap.", "The gap in r²SCAN+rVV10 is typically 20 to 30% too narrow, by our tests."], "values": {"electron_mass_mₑ": 0.5, "electron_masses_by_direction_mₑ": {"along b": 0.43, "along a": 0.43, "normal to the ab plane": 0.73}, "electron_density_of_states_mass_mₑ": 1.4, "effective_density_of_conduction_states_at_300_K_per_cm3": 4e+19, "conduction_bottom_at": "zone-boundary point k = (0, 1, 0)", "distance_to_the_next_conduction_band_eV": 0.18, "hole_mass_mₑ": 0.54, "hole_masses_by_direction_mₑ": {"along a": 0.38, "along b": 0.39, "normal to the ab plane": 2.6}, "hole_density_of_states_mass_mₑ": 1.0, "effective_density_of_valence_states_at_300_K_per_cm3": 2.5e+19, "valence_top_at": "Γ", "distance_to_the_next_valence_band_eV": 0.0}, "structure": {"cell": {"a": 7.796, "b": 13.505, "c": 8.829, "beta": 107.15}, "sites": [["Rb", "2a", 0, 0, 0], ["Rb", "4g", 0, 0.3376, 0], ["Pr", "2d", 0, 0.5, 0.5], ["Tm", "4h", 0, 0.1672, 0.5], ["Te", "4i", 0.221, 0, 0.701], ["Te", "8j", 0.2407, 0.3271, 0.7029]], "relaxed_in": "r²SCAN+rVV10", "starting_structure": "a calculated one from the Alexandria database"}, "ground_state": {"method": "r²SCAN+rVV10", "program": "our DFT code", "energy_above_hull_meV_per_atom": 4, "magnetic_order_without_4f_moments": "none"}, "run_times": {"this_property": ["Our DFT code, r²SCAN+rVV10 single point with band energies, 6 runs (12 atoms, 3×3×3 k-mesh): from 6 s (bands at 39 k-points) to 45 s (bands at 320 k-points) on 16 vCPUs, summing to 2.6 min.", "BoltzTraP2, band interpolation and Boltzmann transport (12 atoms, 6 bands, 799 irreducible k-points): 24 s on 4 vCPUs (AMD EPYC).", "Together these used 44 vCPU-minutes."]}}